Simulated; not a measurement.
{"formula": "WS2", "space_group": "P6_3/mmc", "property": "point defect", "of": {"defect": "interstitial W"}, "method": {"name": "HSE06 supercell at one k-point, with the atoms held where r²SCAN+rVV10 left them after a search in PBEsol, and corrected for its size", "program": "VASP 6.6.1, with our DFT code for the band gap and the permittivities, and pydefect 0.10.1 for the correction", "known_error": "This sort of defect wasn't checked systematically, but donors' levels deeper than 0.1 eV were 0.3 eV from measured ones on average, and anion vacancies' 0.5 eV."}, "notes": ["Charges from +4 to 0 were calculated, in a supercell of 54 atoms whose images lie 9.5 Å apart. There, at one mean-value k-point, away from Γ, VASP relaxed 17 defect structures with PBEsol, and then, with r²SCAN+rVV10, the best at each charge that the defect held. A relaxation stops, often at its first step in the second functional, once it is predicted to gain under 4 meV more in the first or 8 meV in the second, and that gain is counted. One that runs out of steps may have up to 50 meV left. The size correction (after Kumagai and Oba) uses a static permittivity of 5.2 to 13.2 by axis.", "Each charge's spin was chosen in PBEsol, at a k-point that splits degenerate levels, so a higher one may be the true one. Only the nearest neighbours are listed, so longer bonds may be left out.", "The remaining notes are on the crystal's structure and ground state.", "A crystal with this formula and space group has been made, but this one began from another, predicted structure, and needn't have the same arrangement of atoms.", "The gap in r²SCAN+rVV10 is typically 20 to 30% too narrow, by our tests."], "caution": "Some of these results are doubtful; see the notes after them.", "structure": {"cell": {"a": 3.173, "c": 12.623}, "sites": [["W", "2b", 0, 0, 0.25], ["S", "4f", "1/3", "2/3", 0.1263]], "relaxed_in": "r²SCAN+rVV10", "starting_structure": "a calculated one from the Open Quantum Materials Database"}, "values": {"host_band_gap_eV": 1.66, "stable_charges": [2, 1, 0], "further_charges_may_be_stable": true, "transition_levels": [{"charges": "+2/+1", "above_valence_band_eV": 1.0, "below_conduction_band_eV": 0.66}, {"charges": "+1/0", "above_valence_band_eV": 1.26, "below_conduction_band_eV": 0.4}]}, "ground_state": {"method": "r²SCAN+rVV10", "program": "our DFT code", "energy_above_hull_meV_per_atom": 6, "magnetic_order": "none"}, "notes_on_the_results": {"notes": ["VASP then ran HSE06 on four of the defect's structures and on the perfect cell, with the atoms held. Those are the states that were stable in r²SCAN or might become so, and the hybrid hasn't tested any other charge. The valence-band top is the perfect cell's highest level, moved by r²SCAN's step from its k-point to the true top, and the gap of 1.7 eV is HSE06's by our DFT code. These values leave out spin–orbit coupling, which narrows the ground state's gap by 0.06 eV.", "As the Fermi level rises through the gap, the defect's charge goes from +2 to +1, then 0. (+2/+1) lies 1.00 eV above the valence-band top and 0.66 eV below the conduction-band bottom. (+1/0) lies 1.26 eV above the valence-band top and 0.40 eV below the conduction-band bottom. No negative state was found to be stable in the gap.", "Counting from the valence-band top, the study from r²SCAN+rVV10's energies, in the same gap, has (+2/+1) at 0.82 eV; (+1/0) at 1.06 eV.", "At a charge of +2, it has 6 S at 2.40 Å. At a charge of +1, with one unpaired electron and 43% of the atoms' spin on one W, it has 6 S at 2.40 Å. At a charge of 0, it has 6 S at 2.40 Å.", "Where W has a partly filled d or f shell, its levels are less sure, since its structures and spins are r²SCAN's, and a hybrid too can misplace such a shell. No run was made at a negative charge, since the search stops where PBEsol shows no level of the defect's own for more electrons, so such a state isn't ruled out.", "The remaining notes are on the crystal's structure and ground state.", "The crystal lies 6 meV per atom above another structure of this formula, a measured one (COD 9012191) in space group P6_3/mmc too but with its atoms arranged differently."]}, "run_times": {"this_property": ["Our DFT code, r²SCAN single point, 2 runs (6 atoms): 3 s (98 k-points) and 4 s (432 k-points) on 4 vCPUs (AMD EPYC).", "Our DFT code, r²SCAN single point with band energies, 4 runs (6 atoms): from 3 s (98 k-points, bands at 14 k-points) to 6 s (243 k-points, bands at 4 k-points) on 4 vCPUs (AMD EPYC), summing to 19 s.", "Our DFT code, HSE06 single point with band energies (6 atoms, 243 k-points, bands at 4 k-points): 52 s on 16 vCPUs (AMD EPYC).", "Our DFT code, r²SCAN DFPT Γ-point phonons, permittivity and Born charges with their ground state (6 atoms, 243 k-points, further k-points of its own for the field's response): 17 s on 16 vCPUs (AMD EPYC).", "pydefect, finite-size charge corrections, 20 runs: 2 to 3 s each on 4 vCPUs, summing to 44 s.", "Its runs, timed or not, include those on the perfect crystal, and the semilocal search for the defect's structures."]}}